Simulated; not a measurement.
{"material": "amorphous SiO₂/largely crystalline HfO₂ with an oxide layer of 75% V and 25% Ca", "family": "dipole layers between amorphous silica and largely crystalline hafnia", "design": {"dopant": "Ca", "codopant": "V", "share": 75}, "added_cations_1e14_per_cm2": {"Ca": 1.81, "V": 5.44}, "method": "Learned potentials made this structure. NEP89 quenched the two films, and PET-MAD relaxed them, and then, with every mass set to 25 u, melted the middle of the stack at 5000 K, held it at 3200 K for 4.5 ps, cooled it to 1400 K in 9 ps and then to 100 K, and relaxed it. r²SCAN in our DFT code at 500 eV (PAW, Γ point, dipole correction) then relaxed it for up to 12 steps, towards 0.12 eV/Å. Atoms tagged 0 stayed where the potentials put them, and those tagged 2 moved as one body. The undoped stacks' and crystalline oxides' values were calculated beforehand in our DFT code, with the same PAW files. A threshold shift is the vacuum step of a blank, which is the same stack with a layer of HfO₂, less this stack's.", "check_against_measurements": {"summary": "This method missed its check against measured shifts twice. At first, against the stack with no layer, only three of La, Al, Y, Mg and Sc had the right sign, where four were asked. The blank was brought in after that, and Ti, Ta, Sr and three lanthanides were tried, the last with Y standing in for them in the melt. Differences between layers were then 0.32 V off (root mean square), where 0.25 was allowed and predicting no change gives 0.44. Against the blank, ten of the 11 shifts were too negative, and two of the three measured as positive weren't reproduced. The most negative shift was about twice the largest reported for it, and for the four new elements with negative measured shifts, differences were no better than predicting none. So the check supports a large change's direction, and not its size. Most measured doses are unknown, and two values are inferred from abstracts. The other elements, and the gap, thickness and energy, are unchecked.", "properties": {"threshold shift": {"bar": "missed, with differences between layers 0.32 V off, where 0.25 was allowed and predicting no change gives 0.44, and two of three measured positive shifts not reproduced", "least_change_taken_as_resolved": "0.75 V"}}}, "limits": "There is no silicon channel, gate metal or fixed charge, and the layer was put at the interface by hand. The potentials have no explicit long-range electrostatics. PET-MAD's energies favour large dipoles more than r²SCAN's do, so it probably exaggerates differences between layers. The slab's free faces can set its gap. The melt's height is fixed by an assumed volume for each oxide, which the added thickness mostly repeats.", "zero_of_the_shifts": "The blank only adds HfO₂ to HfO₂, which should shift nothing, yet its vacuum step lies 0.26 ± 0.05 V from that of the stack with no layer, for an unknown cause. So the zero of these shifts is unsure by about that much, and those from the blank were mostly more negative than the measured ones.", "cells": 125, "threshold_shift_V": {"mean": -0.392, "standard_error": 0.072}, "added_thickness_angstrom": {"mean": 3.243, "standard_error": 0.028}, "slab_gap_r2SCAN_plus_HSE06_opening_eV": {"mean": 3.001, "standard_error": 0.054}, "energy_per_cation_from_crystalline_oxide_eV": {"mean": -0.488, "standard_error": 0.032}, "single_cells_shifts_V": [-0.67, 0.48, -0.21, -1.25, -0.69, 0.13, 0.48, -1.11, 0.76, -0.6, -1.31, -1.2, -0.22, 0.48, -0.33, 0.25, -0.66, -0.08, -0.06, 0.11, -0.03, -0.7, 0.96, -0.65, 0.14, 0.78, -0.71, -1.04, -0.11, 1.13, -1.1, 1.06, -0.82, -0.46, -2.61, -1.08, -2.18, -0.46, -0.56, -0.43, -0.67, -1.22, -0.44, 0.23, -2.43, -0.05, 0.48, -0.43, -0.78, -0.27, 0.33, -0.33, 0.99, -0.37, -1.56, -1.03, -2.24, -1.18, -0.21, -0.86, -0.89, -0.32, -0.34, -2.21, -1.38, -0.78, -0.63, 0.39, -0.7, 0.33, 1.66, -0.15, -0.73, -0.41, -0.98, -0.76, -1.17, -1.25, -1.14, -1.78, 0.62, -0.95, 0.06, -0.66, 0.19, -0.02, -1.05, -0.72, 0.05, 0.25, 0.58, 0.09, 0.82, -0.4, 1.3, 0.32, -0.85, -0.79, -0.49, -0.61, 0.02, 1.66, -0.89, -0.67, 0.57, -0.33, -0.15, -0.57, -0.61, -0.67, -0.47, 0.72, 0.42, -0.54, -0.19, -1.44, -0.3, -0.7, 0.4, 0.76, -1.94, -0.81, -0.8, 0.56, -0.87], "report": "Means over 125 cells, each ± its standard error. Learned potentials melted, quenched and relaxed them, and r²SCAN relaxed their middles further.\nLeft out: 3 because the gap was under 0.2 eV.\nThreshold shift from the blank: −0.39 ± 0.07 V. Single cells scatter by 0.80 V, with quartiles of −0.82, −0.46 and +0.13 V.\nThat is a dipole of −0.14 ± 0.03 D for each added cation, counted positive where the hafnia's side is positive.\nFrom the stack with no layer, the shift would be −0.12 ± 0.08 V. The check against measurements didn't settle which zero is better.\nFormal ionic charges on the same atoms, with no electronic screening, would give −0.70 ± 0.36 V from the blank.\nIn 4 of the cells, HSE06 at fixed atoms moves the shift by −0.07 ± 0.01 V. That isn't included.\nNo measured shift was compared for Ca.\nNo measured shift was compared for V.\nCa: effective coordination number 5.0, with Ca–O bonds of 2.35 Å. Of its oxygens, 29% also bind Si and 46% Hf. Its depths have a standard deviation of 1.9 Å.\nV: effective coordination number 3.9, with V–O bonds of 1.72 Å. Of its oxygens, 19% also bind Si and 56% Hf. Its depths have a standard deviation of 1.8 Å.\nAgainst the stack with no layer, Si–O–Si bridges change by +0.5 ± 0.2 a cell, and oxygens on just one Si by −0.9 ± 0.4. Against the blank, whose HfO₂ itself opens about two bridges, they change by +2.5 ± 0.2 and −5.0 ± 0.3.\nThickness added to the stack with no layer: +3.24 ± 0.03 Å. The melt was held 3.06 Å taller, by an assumed 42.1 Å³ for each added cation with its oxygen, so this thickness mostly repeats an input.\nGap of the whole slab: 3.00 ± 0.05 eV, against 5.09 in the blank. It is r²SCAN's mean of 1.85 eV, plus the 1.15 eV that HSE06 adds in 4 of the cells.\nIn r²SCAN the highest filled state lies 94% on O, with 35% in the two unmelted outer layers. In r²SCAN the lowest empty state lies 72% on V, 25% on O, with 1% in the two unmelted outer layers. A state's shares are as our DFT code divides it among the atoms, and another division would give other shares.\nEnergy to take in a cation from CaO (space group 225, relaxed in r²SCAN in VASP) and V₂O₅ (space group 59, relaxed in r²SCAN in VASP): −0.49 ± 0.03 eV. It includes what the fast quench leaves in the glass.\nr²SCAN's root mean square force on the melted atoms was 0.20 eV/Å before it relaxed them. The largest force left in a cell has a median of 0.11 eV/Å, and is at most 1.92.", "run_times": ["melt and quench of 2 cells with the learned potential PET-MAD, 64 runs (169 atoms): 3,159 to 12,857 s each on 4 vCPUs (AMD EPYC, Intel Xeon).", "r²SCAN relaxation in our DFT code, 128 runs (169 atoms): 112 to 1,063 s each on 16 vCPUs (AMD EPYC, Intel Xeon).", "HSE06 single point in our DFT code, 4 runs (169 atoms): 953 to 1,256 s each on 16 vCPUs (AMD EPYC, Intel Xeon)."]}